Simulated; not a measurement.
{"film": "amorphous In–Ga–Zn oxide (In:Ga:Zn = 2:1:2)", "defect": "one Cl in place of an O", "series": "Cl atoms in place of O in amorphous In–Ga–Zn oxide (In:Ga:Zn = 2:1:2), from site to site", "method": "Plane-wave PAW DFT in our DFT code, at the one k-point (¼, ¼, ¼) and at the film's own fixed lattice. r²SCAN found the structures, with the middle of a smooth cutoff at 330 eV in the searches and then at 540 eV. HSE06, DD-PBE0 and HISS are single points at those structures, at 510 eV. DD-PBE0 has 1/ε∞ = 0.265 of exact exchange, by the film's calculated ε∞, and HISS is a double range-separated hybrid. An even number of electrons was relaxed without spin, and then tested for a lower magnetic state in r²SCAN, but not in the hybrids. \"HSE06, relaxed\" is no single point, but has each structure converged again in HSE06. At each charge DFT relaxed starting structures about the site. Where a first round of those gave a form of the wanted sort, with an even number of electrons, a learned potential proposed more. The lowest form of that sort was taken, which needn't be the lowest in the cell. Where hops were searched, it then settled, step by step, into any lower minimum that it reaches with its charge kept, either over less than 0.2 eV or, if that minimum is no hop away, by a way no higher than its lowest hop. The film wasn't annealed about it. At +1 it's the ion Cl⁻ at the chosen O's site, or within 2.5 Å of it. At −1, r²SCAN searched for a form that traps two further electrons on metals, of which one lies within 4.2 Å of that site or of the ion. Where there is none, or the level (+1/−1) lies over the conduction edge, it's a shallow donor as far as this search shows, and any such trap is at most metastable. Its starts had the ion at or beside its site, so that form and level are for an ion that has had no time to diffuse away. Parting into a neutral vacancy and a distant ion is often lower, and is estimated apart, where both were calculated. That adds the vacancy's formation energy to that of the added ion that is its cell's lowest in r²SCAN, with no interaction or barrier. Charge 0 wasn't searched, since all three traps of one electron that we tested gave it to the band in a larger cell. A formation energy has the Fermi level at the same method's conduction edge, counts Cl from ½Cl₂ and O from ½O₂ at rest, and has Kumagai and Oba's correction for a charge's images. A level (q/q′) is the Fermi level at which those charges' lowest forms tie. Unless they say otherwise, levels are counted from the same method's conduction edge in the perfect cell, with its atoms at rest, so a positive one is in the band. The valence edge is that cell's highest filled level, and a level under it means that the holes would rather be in the band. Two charges' forms may lie at different places, and what is calculated from both then includes the energy of that move. The edges are from a 2×2×2 mesh through Γ. Electrons that spread over more than a quarter of the atoms are the band's, and give no value. Atoms' charges and spins, lengths and harmonic wavenumbers are r²SCAN's, the last with all but the defect's own atoms held. A free energy adds the ideal gases, those atoms' modes and an O₂'s spin states, less the chosen O's three modes for each O of the film that those atoms include or replace, and no other change in the film's vibrations or edges. To see whether the glass itself had relaxed, each of r²SCAN's forms was undone and relaxed, which can miss a gain. A form one hop away wasn't, and may include one. It's the end of a hop that was recorded, and others may end lower. In, Ga and Zn count as bonded to O, F or N within 2.65, 2.35 and 2.5 Å, and to Cl within 0.35 more. Two anions are bonded within 2.1 Å, or 2.3 with Cl. A metal's count of O leaves out an added O₂. Its bond to O is broken or made if it passes that length by 0.15 Å on both sides. Coordinates are in Å from the middle of the defect's anions, or from the O that has most of a lone hole, as are a form's distances to the chosen site and to other forms. The film's change leaves out any atom that is added or taken out, with its bonds.", "film's_making": "The film is modelled by 7 cubic, periodic and stoichiometric cells of 161 atoms, with no surface and no hydrogen of their own. A learned potential cooled each from a melt, at 10 K/ps from 1,900 to 700 K, at no pressure. 1 more of this film's cells was dropped for beginning to crystallise. r²SCAN relaxed the cells to zero pressure, though a cube keeps a shear stress of about 1 GPa, and aged them: it put a vacancy (neutral, and +2) or a proton at each O, or a hydride beside each metal atom, relaxed, undid that and relaxed again, and kept any form that was over 0.04 eV lower with no O–O or metal–metal bond. A wider search can still find lower ones. A sputtered or ALD film isn't made so, and its structure may differ.", "known_errors": "At 30 sites of ten such defects in three compositions, r²SCAN's search was repeated with up to twice the starts and other random shakes. Of their 55 forms, 51 kept their energy within 0.05 eV. The other four differed by 0.3 to 0.5 eV (20 to 35% of r²SCAN's mean gap), two each way, so a search can miss a lower form. The two that fell were among the five traps beside F or Cl, so the level (+1/−1) may well be too high, there by 0.15 eV. In cells four times as large, relaxed again in r²SCAN at the lower cutoff and with no new search, 55 formation energies moved by 0.13 eV, and 39 levels by 0.12 (root mean squares; both about 9% of that gap). Those of charged added O, of two holes and of two trapped electrons moved by up to 0.5. At the same structures, 16 r²SCAN levels differed in VASP by 0.04 eV, and 47 formation energies by 0.08 (root mean squares; 3 and 6% of that gap). At 15 sites this defect's formation energy at +1 was higher there, by 0.13 eV (9%) on average, for a reason that we haven't traced. From each method's conduction edge, 27 two-electron levels of added O, and of N, F or Cl in an O's place, lay on average 0.60 eV higher in r²SCAN than in the RPA with G₀W₀'s edge, and 0.42 higher in HSE06 (20 and 14% of G₀W₀'s gap). DD-PBE0's and HISS's differed from the RPA's by 2 and 4% of it (root mean squares).", "lab_check": "No energy or level of this defect in an amorphous film was compared with a measurement, so those and their trends with composition are unchecked. In crystals, the enthalpies of making ZnCl₂, GaCl₃ and InCl₃ from their metals' oxides and Cl₂, with O₂ given off, were compared with measured ones, at 298 K and with r²SCAN's harmonic modes. HSE06's were 0.06 eV off for each Cl (a root mean square; 25% of these small enthalpies), within our bar of 0.2 eV, r²SCAN's 28%, DD-PBE0's 24% and HISS's 9%. HSE06's changes between metals were off by 12% of the measured changes, within our bar of 50%. None has dispersion, which would lower these open crystals, so errors may cancel there. HSE06's gap of amorphous InGaZnO₄ is 21% under measured ones, and DD-PBE0's and HISS's are 8 to 9% over.", "cell": {"atoms": "In28 Ga14 Zn28 O91", "side_Å": 12.82, "film's_density_g/cm³": 6.03}, "site": "cell 6, site 87 (In3Zn), an O that was chosen at random, apart from its cell's others", "that_O_in_the_perfect_film": {"its_metals_(and_how_many_O_each_has)": "Zn at 2.01 Å (4 O), In at 2.08 Å (5 O), In at 2.19 Å (6 O), In at 2.24 Å (6 O)", "Bader_charge_e": -1.29, "electron's_potential_energy_over_the_mean_at_O_eV": -0.4, "atoms_within_3.5_Å_of_it_xyz": "O 0.00 0.00 0.00; Zn -0.47 1.63 1.08; In 1.47 0.08 -1.47; In -2.13 -0.19 -0.48; In 0.07 -1.84 1.28; O 2.15 -1.13 1.40; O -2.06 -1.57 1.13; O -2.34 1.82 0.35; O -1.94 -1.82 -1.84; O 1.13 2.06 -2.24; O -1.97 1.14 -2.42; O -1.31 1.24 2.82; O 0.56 -0.63 -3.28; O 0.75 3.12 1.25; O -0.29 -1.15 3.28"}, "cell's_gap_eV": {"r²SCAN": 1.3, "HSE06": 2.38, "DD-PBE0": 3.22, "HISS": 3.32, "HSE06, relaxed": 2.44}, "calculated_static_permittivity_in_the_correction": 13.2, "charges": [{"charge": "+1", "starting_structures": "22", "it_is": "a chloride ion", "its_anions": [{"atom": "Cl", "its_metals_(and_how_many_O_each_has)": "Zn at 2.38 Å (3 O), In at 2.50 Å (5 O), In at 2.61 Å (5 O), In at 2.72 Å (5 O)", "Bader_charge_e": -0.65}], "from_the_chosen_site_Å": 0.41, "film's_change": {"furthest_move": "In by 0.64 Å", "move_over_0.5_Å": "1 In", "bonds_broken": "1 Ga–O", "bonds_made": "1 In–O"}, "atoms_within_3.5_Å_xyz": "Cl 0.00 0.00 0.00; Zn -1.02 1.76 1.24; In 1.55 -0.13 -1.96; In -2.53 -0.43 -0.45; In -0.23 -2.30 1.43; O 1.83 -1.50 1.47; O -2.29 -1.79 1.14; O 0.92 1.84 -2.39; O -2.78 1.54 0.39; Zn 3.09 -0.07 1.04; O 0.41 2.98 1.32; O 3.23 0.60 -0.84; O -2.27 0.89 -2.39; O -1.72 0.95 2.87; O -2.21 -2.02 -1.79; O 0.21 -0.93 -3.37", "its_own_atoms'_wavenumbers_cm⁻¹": [289, 209, 180], "formation_energy_eV": {"r²SCAN": 1.87, "HSE06": 2.16, "DD-PBE0": 2.5, "HISS": 2.55, "HSE06, relaxed": 2.2}, "of_which_the_images'_correction_in_r²SCAN_eV": 0.06, "to_add_for_a_free_energy_eV": {"against": "1 bar of Cl₂ and 0.2 bar of O₂", "100 °C": -0.03}}, {"charge": "−1", "starting_structures": "42, of which 29 shared their charge with a band, or had no bond to hold it", "it_is": "a chloride ion, with two electrons trapped near it", "its_anions": [{"atom": "Cl", "its_metals_(and_how_many_O_each_has)": "Zn at 2.70 Å (4 O), In at 2.75 Å (6 O), In at 2.77 Å (5 O), In at 2.79 Å (3 O)", "Bader_charge_e": -0.7}], "trapped_electrons": {"of_the_highest_filled_level": "In with 3 O has 21% (and gains 0.80 e), Zn with 3 O has 13% (and gains 0.30 e)", "closest_of_those_metals": "In–Zn at 2.78 Å, against 3.56 in the perfect film"}, "from_the_chosen_site_Å": 2.95, "film's_change": {"furthest_move": "O by 1.70 Å", "move_over_0.5_Å": "7 O and 1 In", "bonds_broken": "2 In–O, 1 Ga–O and 1 Zn–O", "bonds_made": "3 In–O and 2 Zn–O"}, "atoms_within_3.5_Å_xyz": "Cl 0.00 0.00 0.00; Zn 0.02 0.22 -2.69; In 2.30 -1.47 -0.34; In -1.75 -0.07 2.15; In -0.81 2.64 -0.40; Zn -2.33 -1.11 -1.21; O 0.06 1.19 2.63; O 1.87 0.03 -2.22; O -2.30 -1.71 0.72; O -0.92 -1.57 -2.44; O 0.71 -3.11 0.03; O 1.38 2.89 -0.06; O 2.33 -1.25 1.89; O -0.72 2.08 -2.52; Zn 1.46 2.39 1.93; In 2.73 1.68 -1.28; In -0.83 -3.10 1.38; O -0.56 -1.83 2.93", "its_own_atoms'_wavenumbers_cm⁻¹": [227, 187, 158], "trapped_electrons'_Kohn–Sham_level_from_the_conduction_edge_eV": {"r²SCAN": -0.82, "HSE06": -1.51, "DD-PBE0": -2.29, "HISS": -2.11, "HSE06, relaxed": -1.48}, "formation_energy_eV": {"r²SCAN": 3.27, "HSE06": 3.11, "DD-PBE0": 2.73, "HISS": 2.88, "HSE06, relaxed": 3.08}, "of_which_the_images'_correction_in_r²SCAN_eV": 0.1, "to_add_for_a_free_energy_eV": {"against": "1 bar of Cl₂ and 0.2 bar of O₂"}}], "between_the_charges'_forms_in_r²SCAN_Å": {"+1 and −1": 3.0}, "levels_from_the_conduction_edge_eV": {"(+1/−1)": {"r²SCAN": 0.7, "HSE06": 0.48, "DD-PBE0": 0.12, "HISS": 0.16, "HSE06, relaxed": 0.44}}, "stablest_of_these_charges_at_the_conduction_edge,_before_any_hop": {"r²SCAN": "+1", "HSE06": "+1", "DD-PBE0": "+1", "HISS": "+1", "HSE06, relaxed": "+1"}, "those_methods_agree_on_it": true, "formation_energy_of_this_site's_bare_vacancy,_before_any_settling_elsewhere,_by_charge_eV": {"+2": {"r²SCAN": 4.62, "HSE06": 4.77, "DD-PBE0": 5.52, "HISS": 5.76, "HSE06, relaxed": 4.82}, "0": {"r²SCAN": 3.79, "HSE06": 3.47, "DD-PBE0": 3.5, "HISS": 3.79, "HSE06, relaxed": 3.47}}, "energy_of_filling_it_from_½Cl₂,_with_electrons_at_the_conduction_edge_eV": {"from charge 0 to +1": {"r²SCAN": -1.92, "HSE06": -1.31, "DD-PBE0": -0.99, "HISS": -1.24, "HSE06, relaxed": -1.27}, "from charge +2 to +1": {"r²SCAN": -2.75, "HSE06": -2.62, "DD-PBE0": -3.02, "HISS": -3.21, "HSE06, relaxed": -2.63}}, "if_it_parts_into_that_vacancy_and_a_distant_ion": {"added_ions_compared_in_this_cell": 1, "formation_energy_of_the_lowest_at_−1_eV": {"r²SCAN": -1.3, "HSE06": -1.05, "DD-PBE0": -1.44, "HISS": -1.49, "HSE06, relaxed": -1.1}, "its_sum_with_the_neutral_vacancy's_eV": {"r²SCAN": 2.49, "HSE06": 2.41, "DD-PBE0": 2.06, "HISS": 2.3, "HSE06, relaxed": 2.37}, "that_sum_over_the_searched_form_at_−1_eV": {"r²SCAN": -0.78, "HSE06": -0.69, "DD-PBE0": -0.67, "HISS": -0.58, "HSE06, relaxed": -0.71}, "level_(+1/−1)_with_that_sum,_from_the_conduction_edge_eV": {"r²SCAN": 0.31, "HSE06": 0.13, "DD-PBE0": -0.22, "HISS": -0.12, "HSE06, relaxed": 0.09}}, "repeats": [{"method": "r²SCAN in VASP 6.6.1, with its usual PAW potentials (In_d, Ga_d, Zn, O and Cl), at 600 eV and at the same k-point and structures. Where a filled level lies within 0.5 eV of the conduction edge, the lower of a singlet and a triplet is taken. A charged cell's PBEsol start warns of BRMIX, as it begins from neutral atoms. The gases, the alignment, the gap and the edge are VASP's own, the last two from a run at Γ alone.", "cell's_gap_eV": 1.27, "formation_energy_by_charge_eV": {"+1": 2.02, "−1": 3.42}, "level_(+1/−1)_from_the_conduction_edge_eV": 0.7}], "notes": ["At charge −1 the ion lies 3.0 Å from its site, so that form may be better seen as an added ion near a neutral vacancy.", "In r²SCAN, HSE06, DD-PBE0, HISS and relaxed HSE06 it's a shallow donor here, unless the ion can leave its site behind, and this form at −1 is at most metastable."], "note_on_the_runs": "A run of rough relaxations has up to four, with the time of all and the steps of the longest.", "run_times": ["rough r²SCAN relaxations of a search, in our DFT code, 28 runs (161 atoms): 139 to 1,372 s each on 4 vCPUs (AMD EPYC, Intel Xeon).", "relaxations with a learned potential, and not DFT (161 atoms): 6 s on one shared H100.", "r²SCAN relaxation and single point, in our DFT code, 2 runs (161 atoms): 142 to 536 s each on 8 vCPUs (AMD EPYC, Intel Xeon).", "single points in HSE06, DD-PBE0, HISS, with the search for lower states, in our DFT code, 2 runs (161 atoms): 58 to 68 s each on one H100.", "HSE06 relaxation and single point, in our DFT code, 2 runs (161 atoms): 34 to 35 s each on one H100.", "r²SCAN force constants by finite differences, in our DFT code, 3 runs (161 atoms): 263 to 528 s each on 8 vCPUs (AMD EPYC, Intel Xeon).", "the molecule Cl₂ in each method, with its modes, in our DFT code (2 atoms): 120 s on 8 vCPUs (AMD EPYC).", "the molecule O₂ in each method, in our DFT code (2 atoms): 48 s on one H200.", "rough r²SCAN relaxations of a search, in our DFT code (161 atoms): 39 s on 8 vCPUs (AMD EPYC).", "r²SCAN relaxation and single point, in our DFT code (161 atoms): 12 s on one H200.", "single points in HSE06, DD-PBE0, HISS, with the search for lower states, in our DFT code (161 atoms): 44 s on one H200.", "HSE06 relaxation and single point, in our DFT code (161 atoms): 20 s on one H200.", "single points in r²SCAN, HSE06, DD-PBE0, HISS, with the search for lower states, in our DFT code (161 atoms): 153 s on one H200.", "single points in HSE06, with the search for lower states, in our DFT code (161 atoms): 38 s on one H200."]}